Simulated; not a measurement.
{"series": "Ions by the loss of OMe from AlHₙ(OMe), in the gas", "what_changes": "the number of H ligands, n", "about": "These values are gathered from the members' own records, and the series may have further members that aren't given here. A pair of members is compared in the methods that have both. The methods disagree on it if two put it in opposite orders, each by more than any stated margin, and it's otherwise too close to tell if one is within that margin. Signs are counted likewise. A percentage is null where the mean size is within the margin. Agreement between methods doesn't show that they're right.", "quantities": [{"quantity": "the threshold at 0 K of dissociative attachment, with the electron on what is lost, in eV", "methods_and_checks": ["A threshold is the least energy that an electron has to bring for the parts at rest, with no barrier or resonance calculated, and a negative one means that the step gives out energy. Single points in PySCF, in a triple-zeta basis with diffuse functions (quadruple zeta for CCSD(T)), on ωB97X-D3(BJ) structures, with a shared spin–orbit shift and, unless the value is vertical, zero-point energy. A member may never have been made. Each ion has the lowest form that any start reached. Other isomers weren't searched for, and may lie lower. Thresholds of attachment aren't checked against measurements."], "members": [{"member": "e⁻ + Al(OMe) → Al + OCH3⁻", "ωB97M-V": 3.61, "PBE0-D3(BJ)": 3.41, "r²SCAN-D4": 3.42, "B2GP-PLYP-D3(BJ)": 3.55, "CCSD(T)": 3.55}, {"member": "e⁻ + AlH(OMe) → AlH + OCH3⁻", "ωB97M-V": 1.77, "PBE0-D3(BJ)": 2.0, "r²SCAN-D4": 2.17, "B2GP-PLYP-D3(BJ)": 2.0, "CCSD(T)": 1.9}, {"member": "e⁻ + AlH2(OMe) → AlH2 + OCH3⁻", "ωB97M-V": 3.5, "PBE0-D3(BJ)": 3.26, "r²SCAN-D4": 3.26, "B2GP-PLYP-D3(BJ)": 3.46, "CCSD(T)": 3.47}], "agreement": {"margin": 0.05, "all methods": {"on_each_member's_sign": {"agree": 3, "disagree": 0}, "on_each_pair's_order": {"agree": 3, "disagree": 0}}, "PBE0-D3(BJ) against ωB97M-V": {"on_each_member's_sign": {"agree": 3, "disagree": 0}, "on_each_pair's_order": {"agree": 3, "disagree": 0}, "mean_difference": -0.07, "mean_absolute_difference_as_percent_of_the_mean_size": 7.5, "mean_absolute_difference_in_changes_between_members_as_percent_of_their_mean_size": 25.5}, "r²SCAN-D4 against ωB97M-V": {"on_each_member's_sign": {"agree": 3, "disagree": 0}, "on_each_pair's_order": {"agree": 3, "disagree": 0}, "mean_difference": -0.01, "mean_absolute_difference_as_percent_of_the_mean_size": 9.3, "mean_absolute_difference_in_changes_between_members_as_percent_of_their_mean_size": 34.8}, "B2GP-PLYP-D3(BJ) against ωB97M-V": {"on_each_member's_sign": {"agree": 3, "disagree": 0}, "on_each_pair's_order": {"agree": 3, "disagree": 0}, "mean_difference": 0.0433, "mean_absolute_difference_as_percent_of_the_mean_size": 3.7, "mean_absolute_difference_in_changes_between_members_as_percent_of_their_mean_size": 15.8}, "CCSD(T) against ωB97M-V": {"on_each_member's_sign": {"agree": 3, "disagree": 0}, "on_each_pair's_order": {"agree": 3, "disagree": 0}, "mean_difference": 0.0133, "mean_absolute_difference_as_percent_of_the_mean_size": 2.5, "mean_absolute_difference_in_changes_between_members_as_percent_of_their_mean_size": 10.3}}}, {"quantity": "the threshold at 0 K of dissociative ionisation, in eV", "methods_and_checks": ["A threshold is the least energy that an electron has to bring for the parts at rest, with no barrier or resonance calculated, and a negative one means that the step gives out energy. Single points in PySCF, in a triple-zeta basis with diffuse functions (quadruple zeta for CCSD(T)), on ωB97X-D3(BJ) structures, with a shared spin–orbit shift and, unless the value is vertical, zero-point energy. A member may never have been made. Each ion has the lowest form that any start reached. Other isomers weren't searched for, and may lie lower. The check that follows covers only the members that are marked as within it. On 16 measured thresholds of dissociative ionisation (of halomethanes, three hydrides and three carbonyls), ωB97M-V is off by a mean of 0.25 eV (2.1%), which passes the limit of 3% that was set beforehand, as do its trends."], "members": [{"member": "e⁻ + Al(OMe) → Al⁺ + OCH3 + 2 e⁻", "ωB97M-V": 10.73, "PBE0-D3(BJ)": 10.87, "r²SCAN-D4": 10.96, "B2GP-PLYP-D3(BJ)": 10.93, "CCSD(T)": 11.06}, {"member": "e⁻ + AlH(OMe) → AlH⁺ + OCH3 + 2 e⁻", "ωB97M-V": 11.44, "PBE0-D3(BJ)": 11.51, "r²SCAN-D4": 11.57, "B2GP-PLYP-D3(BJ)": 11.61, "CCSD(T)": 11.73}, {"member": "e⁻ + AlH2(OMe) → AlH2⁺ + OCH3 + 2 e⁻", "ωB97M-V": 11.93, "PBE0-D3(BJ)": 11.86, "r²SCAN-D4": 11.93, "B2GP-PLYP-D3(BJ)": 12.02, "CCSD(T)": 12.11}], "agreement": {"margin": 0.05, "all methods": {"on_each_member's_sign": {"agree": 3, "disagree": 0}, "on_each_pair's_order": {"agree": 3, "disagree": 0}}, "PBE0-D3(BJ) against ωB97M-V": {"on_each_member's_sign": {"agree": 3, "disagree": 0}, "on_each_pair's_order": {"agree": 3, "disagree": 0}, "mean_difference": 0.0467, "mean_absolute_difference_as_percent_of_the_mean_size": 0.8, "mean_absolute_difference_in_changes_between_members_as_percent_of_their_mean_size": 17.5}, "r²SCAN-D4 against ωB97M-V": {"on_each_member's_sign": {"agree": 3, "disagree": 0}, "on_each_pair's_order": {"agree": 3, "disagree": 0}, "mean_difference": 0.12, "mean_absolute_difference_as_percent_of_the_mean_size": 1.1, "mean_absolute_difference_in_changes_between_members_as_percent_of_their_mean_size": 19.2}, "B2GP-PLYP-D3(BJ) against ωB97M-V": {"on_each_member's_sign": {"agree": 3, "disagree": 0}, "on_each_pair's_order": {"agree": 3, "disagree": 0}, "mean_difference": 0.153, "mean_absolute_difference_as_percent_of_the_mean_size": 1.3, "mean_absolute_difference_in_changes_between_members_as_percent_of_their_mean_size": 9.2}, "CCSD(T) against ωB97M-V": {"on_each_member's_sign": {"agree": 3, "disagree": 0}, "on_each_pair's_order": {"agree": 3, "disagree": 0}, "mean_difference": 0.267, "mean_absolute_difference_as_percent_of_the_mean_size": 2.3, "mean_absolute_difference_in_changes_between_members_as_percent_of_their_mean_size": 12.5}}}, {"quantity": "the threshold at 0 K of dissociative attachment, with the electron on what remains, in eV", "methods_and_checks": ["A threshold is the least energy that an electron has to bring for the parts at rest, with no barrier or resonance calculated, and a negative one means that the step gives out energy. Single points in PySCF, in a triple-zeta basis with diffuse functions (quadruple zeta for CCSD(T)), on ωB97X-D3(BJ) structures, with a shared spin–orbit shift and, unless the value is vertical, zero-point energy. A member may never have been made. Each ion has the lowest form that any start reached. Other isomers weren't searched for, and may lie lower. Thresholds of attachment aren't checked against measurements."], "members": [{"member": "e⁻ + Al(OMe) → Al⁻ + OCH3", "ωB97M-V": 4.75, "PBE0-D3(BJ)": 4.28, "r²SCAN-D4": 4.22, "B2GP-PLYP-D3(BJ)": 4.75, "CCSD(T)": 4.66}, {"member": "e⁻ + AlH(OMe) → AlH⁻ + OCH3", "ωB97M-V": 3.18, "PBE0-D3(BJ)": 3.05, "r²SCAN-D4": 3.14, "B2GP-PLYP-D3(BJ)": 3.38, "CCSD(T)": 3.24}, {"member": "e⁻ + AlH2(OMe) → AlH2⁻ + OCH3", "ωB97M-V": 3.85, "PBE0-D3(BJ)": 3.64, "r²SCAN-D4": 3.71, "B2GP-PLYP-D3(BJ)": 4.04, "CCSD(T)": 3.9}], "agreement": {"margin": 0.05, "all methods": {"on_each_member's_sign": {"agree": 3, "disagree": 0}, "on_each_pair's_order": {"agree": 3, "disagree": 0}}, "PBE0-D3(BJ) against ωB97M-V": {"on_each_member's_sign": {"agree": 3, "disagree": 0}, "on_each_pair's_order": {"agree": 3, "disagree": 0}, "mean_difference": -0.27, "mean_absolute_difference_as_percent_of_the_mean_size": 6.9, "mean_absolute_difference_in_changes_between_members_as_percent_of_their_mean_size": 21.7}, "r²SCAN-D4 against ωB97M-V": {"on_each_member's_sign": {"agree": 3, "disagree": 0}, "on_each_pair's_order": {"agree": 3, "disagree": 0}, "mean_difference": -0.237, "mean_absolute_difference_as_percent_of_the_mean_size": 6.0, "mean_absolute_difference_in_changes_between_members_as_percent_of_their_mean_size": 31.2}, "B2GP-PLYP-D3(BJ) against ωB97M-V": {"on_each_member's_sign": {"agree": 3, "disagree": 0}, "on_each_pair's_order": {"agree": 3, "disagree": 0}, "mean_difference": 0.13, "mean_absolute_difference_as_percent_of_the_mean_size": 3.3, "mean_absolute_difference_in_changes_between_members_as_percent_of_their_mean_size": 12.7}, "CCSD(T) against ωB97M-V": {"on_each_member's_sign": {"agree": 3, "disagree": 0}, "on_each_pair's_order": {"agree": 3, "disagree": 0}, "mean_difference": 0.00667, "mean_absolute_difference_as_percent_of_the_mean_size": 1.7, "mean_absolute_difference_in_changes_between_members_as_percent_of_their_mean_size": 9.6}}}]}